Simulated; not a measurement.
{"formula": "BaNiZr2N4", "space_group": "Cmcm", "property": "electric field gradients and quadrupole couplings", "method": {"name": "r²SCAN", "program": "our DFT code", "known_error": "In our tests on 74 crystals, none a known magnet or with a U, 83 quadrupole couplings lay typically 10% from the measured ones, but small ones can be far off, and in four salts with nearly degenerate d orbitals Fe's Mössbauer splittings were mostly 1.6 to 3 times too large."}, "notes": ["The gradients are for atoms at rest. Vzz is the tensor's principal value of largest size. A coupling is the size of eQVzz/h, for the isotope's tabulated quadrupole moment Q (Stone, IAEA, INDC(NDS)-0833, 2021). A site's number counts its element's sites in the structure's order.", "The gradient at Ni is less sure than the known error says. In our repeats of gradients over 0.3 × 10²¹ V/m² that passed our other checks, our DFT code's and VASP's sizes differed by over a quarter at 17 of 48 sites of Ni and 12 of 44 of Ir, against 4% of all others.", "The gradients are those of the magnetic state, whose order, uneven filling of the orbitals or slight distortion can give a site a gradient or an asymmetry that the structure's symmetry forbids. Where it makes a site's atoms differ, the largest is given. An NQR line leaves out the hyperfine field of that order, which would split it.", "The remaining notes are on the crystal's structure and ground state.", "r²SCAN can give a metal moments that are too large, or that the real one lacks, and can choose the wrong order."], "caution": "Some of these results are doubtful; see the notes after them.", "values": {"sites": {"Ba": {"Vzz_1e21_V_per_m2": 13.4, "asymmetry": 0.68, "isotope": "137Ba", "quadrupole_coupling_size_MHz": 76.5, "highest_NQR_line_MHz": 41.1}, "Ni": {"Vzz_1e21_V_per_m2": -2.66, "asymmetry": 0.52, "isotope": "61Ni", "quadrupole_coupling_size_MHz": 10.4, "highest_NQR_line_MHz": 5.44}, "Zr": {"Vzz_1e21_V_per_m2": 2.81, "asymmetry": 0.39, "isotope": "91Zr", "quadrupole_coupling_size_MHz": 12.0, "highest_NQR_line_MHz": 3.49}, "N1": {"Vzz_1e21_V_per_m2": -1.82, "asymmetry": 0.07, "Vzz_axis": "at 46° to its shortest bond (to Zr)", "isotope": "14N", "quadrupole_coupling_size_MHz": 0.9, "highest_NQR_line_MHz": 0.691}, "N2": {"Vzz_1e21_V_per_m2": 1.83, "asymmetry": 0.6, "Vzz_axis": "along a", "isotope": "14N", "quadrupole_coupling_size_MHz": 0.906, "highest_NQR_line_MHz": 0.816}, "N3": {"Vzz_1e21_V_per_m2": 1.88, "asymmetry": 0.93, "Vzz_axis": "towards a neighbouring Ni", "isotope": "14N", "quadrupole_coupling_size_MHz": 0.931, "highest_NQR_line_MHz": 0.914}}}, "structure": {"cell": {"a": 3.353, "b": 11.36, "c": 11.431}, "sites": [["Ba", "4c", 0, 0.0975, 0.25], ["Ni", "4c", 0, 0.8279, 0.25], ["Zr", "8f", 0, 0.3639, 0.0515], ["N", "4a", 0, 0, 0], ["N", "4c", 0, 0.4093, 0.25], ["N", "8f", 0, 0.2551, 0.602]], "relaxed_in": "r²SCAN", "starting_structure": "a calculated one from the Alexandria database"}, "ground_state": {"method": "r²SCAN", "program": "our DFT code", "energy_above_hull_meV_per_atom": 37, "magnetic_order": "antiferromagnetic"}, "notes_on_the_results": {"notes": ["By Löwdin's projections, N1's p orbital along the axis of Vzz holds 1.47 electrons, and the two across it 1.40 each on average; N2's p orbital along the axis of Vzz holds 1.39 electrons, and the two across it 1.45 each on average; N3's p orbital along the axis of Vzz holds 1.37 electrons, and the two across it 1.44 each on average. These counts move charge from anions to cations, so they compare only between sites with like neighbours, and to about 0.03 electron. In our tests an imbalance of under 0.2 electron followed the gradient poorly.", "At Ba, Ni and Zr, a coarser mesh of k-points may change the gradient by up to a quarter, or by 0.04 × 10²¹ V/m² where it is small.", "Where the asymmetry is near 1, Vzz's sign and axis say little.", "The remaining notes are on the crystal's structure and ground state.", "Without a U, r²SCAN may turn an insulating nitride with moments into a metal: in our tests HSE06 opened a gap of over 0.3 eV in 12 of 40 such metals."]}, "run_times": {"this_property": ["Our DFT code, r²SCAN single point with electric field gradients, 2 runs (16 atoms, spin-polarised): 81 s (882 k-points) and 1.7 min (450 k-points) on 16 vCPUs.", "Our DFT code, r²SCAN single point (16 atoms, 576 k-points, spin-polarised): 1.9 min on 16 vCPUs (Intel Xeon).", "Together these used 80 vCPU-minutes."]}}